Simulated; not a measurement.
{"formula": "CaVSi4O11", "space_group": "Pna2_1", "property": "Bader charges", "method": {"name": "r²SCAN+U (U = 1 eV on V), with Bader's analysis of the density", "program": "our DFT code", "known_error": "In our tests on over 100 crystals, our DFT code's and VASP's mean charges of an element differed by 0.01 e in the median, and by about 0.3 e at most, in perchlorates, where our DFT code's match a calculation with all the electrons."}, "notes": ["Sites are numbered by element in the order of the structure's list, and are given only where an element's atoms differ by 0.05 e or more.", "A Bader charge is not an oxidation state: in a salt it's usually smaller, and in an alloy it also counts how the atoms share the space.", "Our own script averages the atoms' charges, and gives any maximum of the density on a bond between two like atoms of a non-metal or metalloid to those atoms.", "The remaining notes are on the crystal's structure and ground state.", "r²SCAN+U can choose the wrong magnetic order, or give one to a crystal that really has none.", "A U can give moments to a compound with one d electron that really has none, as it does the metal SrVO₃, and VO₂, whose ions really pair."], "caution": "The crystal's structure or ground state is in some doubt; see the notes after the results.", "structure": {"cell": {"a": 9.527, "b": 12.162, "c": 8.983}, "sites": [["Ca", "4a", 0.2186, 0.0866, 0.0008], ["V", "4a", 0.0284, 0.0131, 0.302], ["Si", "4a", 0.0173, 0.7392, 0.6729], ["Si", "4a", 0.0247, 0.7417, 0.336], ["Si", "4a", 0.2322, 0.3366, 0.6748], ["Si", "4a", 0.2413, 0.3353, 0.3348], ["O", "4a", 0.041, 0.1381, 0.8423], ["O", "4a", 0.0583, 0.6924, 0.5049], ["O", "4a", 0.048, 0.1401, 0.1641], ["O", "4a", 0.0811, 0.3445, 0.7587], ["O", "4a", 0.093, 0.0492, 0.4567], ["O", "4a", 0.094, 0.3461, 0.2437], ["O", "4a", 0.1665, 0.736, 0.7597], ["O", "4a", 0.1757, 0.9499, 0.8307], ["O", "4a", 0.1783, 0.7392, 0.2581], ["O", "4a", 0.1876, 0.9527, 0.1805], ["O", "4a", 0.2025, 0.3019, 0.5042]], "relaxed_in": "r²SCAN+U (U = 1 eV on V)", "starting_structure": "a calculated one from the Materials Project"}, "values": {"mean_charges_e": {"Ca": 1.65, "V": 2.12, "Si": 3.34, "O": -1.56}, "charges_of_unlike_sites_e": {"O1": -1.55, "O2": -1.69, "O3": -1.55, "O4": -1.68, "O5": -0.82, "O6": -1.68, "O7": -1.69, "O8": -1.55, "O9": -1.69, "O10": -1.55, "O11": -1.68}, "mean_basin_volumes_Å3": {"Ca": 13.4, "V": 8.2, "Si": 2.8, "O": 17.7}}, "ground_state": {"method": "r²SCAN+U", "program": "our DFT code", "energy_above_hull_meV_per_atom": 59, "magnetic_order": "antiferromagnetic", "kind_of_order_is_decided_in_this_method": false}, "notes_on_the_results": {"notes": ["The basins leave out 13% of the cell, where the density is under 0.001 electrons per bohr³.", "The remaining notes are on the crystal's structure and ground state.", "The magnetic order is undecided, since the lowest states are too close to rank with confidence.", "The gap depends on the order: in r²SCAN+U and on the same k-points, another state, with a net moment of 1.0 μB per formula unit, has a gap that is 0.07 eV narrower."]}, "run_times": {"this_property": ["Our DFT code, r²SCAN+U single point with Bader charges (68 atoms, 36 k-points, spin-polarised): 4.5 min on 16 vCPUs (AMD EPYC)."]}}